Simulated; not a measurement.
{"formula": "Ti4FeCo", "space_group": "Cmmm", "property": "magnetic ground state among collinear orders", "method": {"name": "r²SCAN", "program": "dft", "known_error": "On metals of V to Ni other than oxides and halides in our tests, it told rightly whether a magnet has a net moment or is an antiferromagnet in 82 of 96, made strong magnets' net moments 14% too large on average, and gave moments to 13 of 22 that have no magnetic order. Its competing phases and elements may have used any of our builds. Put on one zero, their energies agreed within 0.13 meV per atom in nine of ten, but about one magnetic run in fifty ended in another state."}, "notes": ["The moments are spins alone, and a site's is that within a sphere whose radius is about 0.4 of its atom's shortest bond.", "A label such as Ti1 counts that element's sites, in the structure's order.", "Moments that are too large can reverse the polarisation's sign, as they do in iron.", "r²SCAN puts the magnetic metals Cr, Fe and Co too low in energy beside many of their compounds, so one that has been made can seem unstable, most of all where that element is among its competing phases.", "In our tests r²SCAN made most magnetic metals' net moments too large, a few by over half. A weak moment can be several times too large, and even a large one may not be real."], "caution": "Some of these results are doubtful; see the notes after them.", "structure": {"cell": {"a": 4.253, "b": 9.605, "c": 4.242}, "sites": [["Ti", "4i", 0, 0.3469, 0], ["Ti", "4j", 0, 0.1519, 0.5], ["Fe", "2a", 0, 0, 0], ["Co", "2c", 0.5, 0, 0.5]], "relaxed_in": "r²SCAN", "starting_structure": "a calculated one from the Alexandria database"}, "values": {"magnetic_order": "ferromagnetic", "kind_of_order_is_decided_in_this_method": true, "net_moment_μB_per_formula_unit": 1.28, "magnetisation_T": 0.17, "site_moments_μB": {"Ti1": -0.22, "Ti2": -0.19, "Fe": 1.34, "Co": 1.31}, "spin_polarisation_at_fermi_level_percent": -17, "list_of_orders": [{"order": "parallel spins", "energy_meV_per_magnetic_atom": 0}, {"order": "spins opposed in none of the Co–Fe pairs at 3.00 Å, none of the Fe–Fe pairs at 4.25 Å and half of the Co–Fe pairs at 5.25 Å", "energy_meV_per_magnetic_atom": 4.0}, {"order": "spins opposed in none of the Co–Fe pairs at 3.00 Å, none of the Fe–Fe pairs at 4.25 Å and all of the Co–Fe pairs at 5.25 Å", "energy_meV_per_magnetic_atom": 17.5}]}, "ground_state": {"method": "r²SCAN", "program": "dft", "energy_above_hull_meV_per_atom": 40}, "notes_on_the_results": {"notes": ["By their coarse meshes of k-points, the list's energies can be several meV off.", "The polarisation is averaged over about 0.1 eV, and is negative since it favours the minority spin.", "This is the lowest state found from 16 collinear starts. The list's distances and energies, per Fe or Co atom, are from rougher runs with fewer k-points, on the structure relaxed from parallel spins. With the two compared states relaxed and with the full k-points, the best other state lies 4.4 meV per Fe or Co atom higher. The best other state turns over less often than the simplest orders do, as with two layers up and two down, or unevenly, as with one spin in four. Against parallel spins, the lowest of the simplest lies at +17.3 meV per Fe or Co atom with the full k-points. The list leaves out further states, from +60 up."]}}